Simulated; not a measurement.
{"step": "CH2C(O)CHC(CH2)O* + O* → CH2C(O)CHC(CH)O* + OH*", "face": "Mo(321)", "about": "Part of a network of reactions for the thermal atomic layer deposition of Mo on itself. The slab was cut from the crystal at rev-vdW-DF2's lattice (a = 3.149 Å), and is 8.2 Å thick, with its lowest 45% of atoms held. It has narrow (110) terraces, between close-packed steps. In rev-vdW-DF2's tests of this slab with Cl, CO and an adatom, a finer k-mesh than the energies' moved an energy of adsorption by up to 0.02 eV (0.9%), a wider cell (where the site was the same) by 0.010 eV (0.5%), and more held layers by 0.007 eV (0.4%), where the percentages are of those energies' mean size.", "method": "Plane-wave PAW DFT in our DFT code. rev-vdW-DF2 made the structures and vibrations, from starts that learned potentials proposed, and r²SCAN+rVV10, optB88-vdW and RPBE are single points on those structures. optB88-vdW is close kin to rev-vdW-DF2, so their agreement shows little, and RPBE has no dispersion, so it binds large fragments too weakly. A star marks what is adsorbed. Each fragment is alone in its cell on a clean face, where a film that grows is crowded and rough. Energies are electronic, with no zero-point energy unless they say so. The slab is Mo66, with its lowest 30 atoms held, in a cell of 1.11 nm² by 25 Å, with a dipole correction. Its k-mesh is 2×2 shifted for structures and 3×3 for energies, which are extrapolated from a Gaussian smearing of 0.2 eV. Each energy had a search for lower electronic states. rev-vdW-DF2's also tested for a magnet, and the other methods have spin only where it found one. Wavenumbers are with the slab held still, so by the reduced mass the stretch of a bond to one of its atoms is too low, by up to about half where that atom is much the lighter. Reactants and products are each at their lowest found, and apart, from runs that aren't among those timed here. Atoms count as bonded within 1.22 times the sum of their covalent radii plus 0.1 Å, and hollows of different stacking aren't told apart.", "search": "The learned potential PET-MAD began 18 scans and 40 guesses with the bonds half made, and refined the lowest, which it also tried at 24 other places. Another learned potential climbed from 32 copies of the lowest tops. DFT tried 4 of the lowest paths, and a lower one may exist. Moves between sites and conformers are taken to be faster than the step. One calculator jumped between all these structures, which is the likely cause of any warning on its trajectory's energy.", "known_errors": ["Against 15 barriers of small molecules on Ru, Rh, Ir and NiAl, derived from measurements (three are those of functionals that match molecular beams, one of them RPBE), the mean absolute error was 0.41 eV (46% of the mean size) in rev-vdW-DF2, 0.50 (55%) in r²SCAN+rVV10, 0.35 (39%) in optB88-vdW and 0.16 (18%) in RPBE. On average rev-vdW-DF2 put the 7 from the gas 0.56 eV (77%) too low, the 5 splittings on the surface 0.29 eV (31%) too low and the 3 recombinations 0.28 eV (22%) too high. In rev-vdW-DF2, 29 differences between them of over 0.2 eV (0.87 on average) were 58% off, and 86% had the right sign. So rev-vdW-DF2 missed our pass mark (0.2 eV and 25%, with differences under 50% off and 85% right in sign). RPBE met it. Trends between faces are barely tested. No measured case had a halogen, a precursor or a large ligand, or was on Mo or a silicide.", "A random 162 steps were searched again on PET-MAD alone, about three times as hard and from another seed. In rev-vdW-DF2 its top was over 0.1 eV lower (about 14% of a typical barrier) in 24, and that much higher in 11. Only 10 of the lower ones were converged saddles that lead to the products, and those were at most 0.5 eV lower.", "As a test of the program alone, VASP made r²SCAN+rVV10 single points on the same structures for 1099 steps of smaller fragments without spin. Its barriers differed from our DFT code's by a mean 0.004 eV (0.6% of their mean size), and by at most 0.03."], "outcome": "The top is a saddle that was converged on DFT's forces, with a negative curvature along its mode. DFT relaxations from its two sides gave the structures before and after it. Those could stop at 0.05 eV/Å, so either may be a shelf and no true minimum.", "top_above_the_reactants_eV": {"rev-vdW-DF2": 1.27, "r²SCAN+rVV10": 1.3, "optB88-vdW": 1.33, "RPBE": 1.36, "range": "0.09 eV, 7% of their mean size (0.06 eV without RPBE)"}, "reaction_energy_eV": {"rev-vdW-DF2": 0.05, "r²SCAN+rVV10": 0.0, "optB88-vdW": 0.12, "RPBE": 0.12, "range": "0.12 eV, of values near zero (0.12 eV without RPBE)", "signs": "too near zero to tell"}, "rates": {"about": "By transition-state theory, at kT/h over the highest in free energy of the top and the two sides, with no tunnelling, diffusion or count of equivalent paths. Where two fragments meet, a constant is per site, and is to be multiplied by both coverages. The adsorbate's atoms vibrate harmonically on a rigid slab, with imaginary modes and those under 50 cm⁻¹ raised to that, which understates the entropy of what is loosely bound.", "°C": [200, 300, 400], "forward": {"rev-vdW-DF2_zero_point_change_to_the_top_eV": -0.15, "rev-vdW-DF2_prefactor_over_the_top_at_300_°C_per_s": "6.4e+12", "log10_rate_constant_per_s": {"rev-vdW-DF2": [0.8, 3.0, 4.5], "r²SCAN+rVV10": [0.5, 2.7, 4.3], "optB88-vdW": [0.2, 2.4, 4.0], "RPBE": [-0.1, 2.2, 3.8], "range": [0.9, 0.8, 0.7], "range_without_RPBE": [0.6, 0.6, 0.5]}}, "backward": {"rev-vdW-DF2_zero_point_change_to_the_top_eV": -0.1, "rev-vdW-DF2_prefactor_over_the_top_at_300_°C_per_s": "5.7e+12", "log10_rate_constant_per_s": {"rev-vdW-DF2": [0.8, 2.9, 4.4], "r²SCAN+rVV10": [0.0, 2.2, 3.8], "optB88-vdW": [0.9, 3.0, 4.5], "RPBE": [0.6, 2.7, 4.2], "range": [0.9, 0.8, 0.7], "range_without_RPBE": [0.9, 0.8, 0.7]}}}, "in_rev-vdW-DF2": {"apart": {"CH2C(O)CHC(CH2)O*": "C to 2 Mo; C to 1 Mo (×4); O to 2 Mo (×2)", "O*": "O to 3 Mo", "CH2C(O)CHC(CH)O*": "C to 3 Mo; H to 1 Mo; C to 2 Mo; O to 1 Mo; C to 1 Mo (×3); O to 3 Mo", "OH*": "O to 2 Mo"}, "along_the_path": {"before": {"eV_against_the_top_on_the_structures_mesh": -1.19, "parting_C1–H2_Å": 1.09, "forming_H2–O13_Å": 2.08, "bonded": "C to 2 Mo; C to 1 Mo (×4); O to 2 Mo (×2); O to 3 Mo"}, "top": {"eV_against_the_top_on_the_structures_mesh": 0.0, "parting_C1–H2_Å": 1.63, "forming_H2–O13_Å": 1.1, "bonded": "C to 2 Mo; C to 1 Mo (×4); O to 2 Mo (×2); O to 3 Mo"}, "after": {"eV_against_the_top_on_the_structures_mesh": -0.72, "parting_C1–H2_Å": 3.37, "forming_H2–O13_Å": 0.97, "bonded": "C to 2 Mo; C to 1 Mo (×4); O to 2 Mo (×3)"}}, "at_the_top": {"bonds_to_the_slab_Å": {"C1–Mo(s)": [2.13, 2.33], "C4–Mo(s)": [2.25], "O5–Mo(s)": [2.17, 2.22], "C6–Mo(s)": [2.45], "C8–Mo(s)": [2.39], "C9–Mo(s)": [2.38], "O12–Mo(s)": [2.13, 2.24], "O13–Mo(s)": [2.09, 2.1, 2.4]}, "own_bonds_Å": {"C1–C4": 1.45, "C4–O5": 1.39, "C4–C6": 1.44, "C6–C8": 1.45, "C8–C9": 1.43, "C8–O12": 1.37}, "bader_charge_e": -2.9, "bader_charges_e": {"C1": -0.63, "C4": 0.4, "O5": -1.08, "C6": -0.16, "C8": 0.42, "C9": -0.24, "O12": -1.11, "O13": -1.18}, "work_function_eV": {"clean": 4.45, "with_it": 4.42}, "d_band_centre_of_the_bonded_atoms_when_clean_eV": -0.18, "largest_move_of_a_slab_atom_Å": 0.18, "wavenumbers_cm-1": "429i 133 145 156 254 262 313 324 352 362 367 395 447 478 502 527 540 569 643 654 759 800 822 833 868 949 972 1104 1156 1198 1244 1259 1344 1388 1427 2740 2985 3074 3083", "structure_Å": "C1 0.00 0.00 1.07; H2 -1.20 -1.10 1.07; H3 0.82 -0.64 1.48; C4 -0.18 1.35 1.56; O5 0.90 2.21 1.67; C6 -1.54 1.81 1.60; H7 -2.29 1.06 1.85; C8 -2.02 3.18 1.61; C9 -3.42 3.46 1.56; H10 -3.74 4.45 1.91; H11 -4.09 2.64 1.81; O12 -1.11 4.21 1.61; O13 -1.89 -1.92 0.80; Mo(s) 1.34 -0.71 -0.71; Mo(s) -0.76 1.08 -0.60; Mo(s) 0.39 3.59 0.07; Mo(s) 2.31 1.69 0.04; Mo(s) -2.71 3.04 -0.67; Mo(s) -1.64 5.56 0.05; Mo(s) -1.68 -1.23 -1.49; Mo(s) -3.83 -1.95 0.04; Mo(s) -1.54 -3.83 0.00"}}, "run_times": ["a search for a fragment's poses with the learned potential PET-MAD (78 atoms): 629 s on 16 vCPUs (AMD EPYC).", "a search for a step's saddles with the learned potential PET-MAD (79 atoms): 585 s on 16 vCPUs (AMD EPYC).", "rev-vdW-DF2 search for a saddle and its ends in our DFT code, with the learned potential PET-MAD choosing the steps, 2 runs (79 atoms): 592 to 874 s each on 16 vCPUs (AMD EPYC).", "rev-vdW-DF2 relaxation of a slab in our DFT code (66 atoms): 29 s on 16 vCPUs (AMD EPYC).", "rev-vdW-DF2 single point on a slab in our DFT code, with a search for lower electronic states, 3 runs (66 to 79 atoms): 16 to 495 s each on 16 vCPUs (AMD EPYC, Intel Xeon).", "r²SCAN+rVV10 single point on a slab in our DFT code, with a search for lower electronic states, 2 runs (66 to 79 atoms): 117 to 148 s each on 16 vCPUs (AMD EPYC).", "optB88-vdW single point on a slab in our DFT code, with a search for lower electronic states, 2 runs (66 to 79 atoms): 36 to 201 s each on 16 vCPUs (AMD EPYC, Intel Xeon).", "RPBE single point on a slab in our DFT code, with a search for lower electronic states, 2 runs (66 to 79 atoms): 34 to 54 s each on 16 vCPUs (AMD EPYC).", "searches for saddles and their ends with a learned potential, and not DFT (79 atoms): 37 s on one shared H100.", "rev-vdW-DF2 force constants of an adsorbate by finite differences in our DFT code, 3 runs (79 atoms): 489 to 1,062 s each on 16 vCPUs (Intel Xeon)."]}